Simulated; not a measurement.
{"layers_of": "CHC", "formula": "C2H", "series": "Only the coverage changes.", "face": "Mo₃Si(110)", "about": "Part of a network of reactions for the thermal atomic layer deposition of Mo3Si on itself. The slab was cut from the crystal at rev-vdW-DF2's lattice (a = 4.891 Å), and is 6.7 Å thick, with its lowest 44% of atoms held and Si outermost. In rev-vdW-DF2 it had the lowest surface energy of 15 endings of 5 low-index faces that aren't polar, each in its smallest cell, at chemical potentials midway between those of the film's equilibria with its two neighbouring solids. In rev-vdW-DF2's tests of this slab with Cl, CO and an adatom, a finer k-mesh than the energies' moved an energy of adsorption by up to 0.008 eV (0.5%), a wider cell (where the site was the same) by 0.005 eV (0.3%), and more held layers by 0.05 eV (3.1%), where the percentages are of those energies' mean size.", "method": "Plane-wave PAW DFT in our DFT code. rev-vdW-DF2 made the structures and vibrations, from starts that learned potentials proposed, and r²SCAN+rVV10, optB88-vdW and RPBE are single points on those structures. optB88-vdW is close kin to rev-vdW-DF2, so their agreement shows little. RPBE has no dispersion, so it binds large fragments too weakly, to the slab and to each other. A star marks what is adsorbed. Energies are electronic, with no zero-point energy unless they say so. PET-MAD ran with D3 dispersion. The slab is Mo48Si24, with its lowest 32 atoms held, in a cell of 1.35 nm² by 25 Å, with a dipole correction. Its k-mesh is 2×2 shifted for structures and 3×3 shifted for energies, which are extrapolated from a Gaussian smearing of 0.2 eV. Each energy had a search for lower electronic states. rev-vdW-DF2's also tested for a magnet, and the other methods have spin only where it found one. Each layer is the lowest that was found with every copy whole and touching the slab, and with no atom of the slab over about 1.8 Å from its site. It has to repeat with the cell, so an order that doesn't fit is missed. Copies may not come within bonding distance, of about 1.25 single bonds, except by metal, Si or B atoms, or as bare P. Nothing here tests a layer against breaking up, or against a compound of the film.", "known_errors": ["Against 9 binding energies of H, O and small molecules on Ru, Rh and Ir, derived from measurements, the mean absolute error was 0.33 eV (29% of the mean size) in rev-vdW-DF2, 0.49 (43%) in r²SCAN+rVV10, 0.33 (29%) in optB88-vdW and 0.29 (25%) in RPBE. In rev-vdW-DF2, all of them were too strong. RPBE's error is mostly that of NH₃ and two alkanes, which it binds too weakly or not at all. In rev-vdW-DF2, 7 differences between them of over 0.2 eV (0.61 on average) were 25% off, and 100% had the right sign. So rev-vdW-DF2 missed our pass mark (0.2 eV and 25%, with differences under 50% off and 85% right in sign). Trends between faces are barely tested. No measured case had a halogen, a precursor or a large ligand, or was on Mo or a compound.", "Against the 7 densest layers seen in vacuum on Ru and Rh, the mean absolute error was 0.10 of a layer (17% of the mean size) in rev-vdW-DF2, 0.14 (23%) in r²SCAN+rVV10, 0.10 (17%) in optB88-vdW and 0.08 (14%) in RPBE. Ours end where one more molecule binds by under 30 kT, partly at assumed temperatures, and Cl's and Br's were 56% and 31% too dense in rev-vdW-DF2, though slow sticking may limit the measured ones. Against 2 measured falls of binding with coverage on Ru, the mean absolute error was 0.18 eV (41% of the mean size) in rev-vdW-DF2, 0.15 (34%) in r²SCAN+rVV10, 0.18 (40%) in optB88-vdW and 0.07 (16%) in RPBE. So rev-vdW-DF2 met our pass mark (20% in the layers, and 0.2 eV and 50% in the falls). No measured case was of a large ligand, or on Mo or a compound.", "For 42 random fragments and faces, a search twice as long from another seed differed by 0.010 eV a copy on average over 216 counts (4% of their mean change with coverage), and 0.24 at worst, where no atom of the slab had moved by over 0.8 Å. Where one had, it was 0.037 eV a copy on average over 69 counts (11% of their mean change with coverage), and 0.23 at worst.", "In 54 random cases with no spin in the narrower cells, VASP's r²SCAN+rVV10 gave the changes in a copy's mean energy with coverage within 0.011 eV of this program's on average (2.4% of their mean size), and 0.05 eV at worst."], "search": "At each count the learned potential PET-MAD began 48 to 128 relaxations, of ordered and random arrangements and of changes to the lowest. Another learned potential also ranked the lowest, with short anneals. DFT relaxed up to 7 of each count, and a lower one may exist.", "reaction": "2 CH4(g) → CHC* + 3.5 H2(g)", "how_to_read": "A further copy's energy is the mean for those added since the row before. Structures have z from the clean slab's highest atom. Distances between copies leave out H. Only the last listed copy vibrates, with everything else still, and it needn't be a typical one.", "clean_face_in_rev-vdW-DF2": {"sides_Å": [[11.98, 0.0], [-3.99, 11.3]], "repeats_of_its_smallest_cell": 4, "work_function_eV": 4.7, "highest_atoms_Å": "Mo 9.42 0.62 -2.37; Mo 5.43 3.44 -2.37; Mo -2.56 9.09 -2.37; Mo 1.44 6.27 -2.37; Mo 6.55 0.79 -2.37; Mo 2.56 3.61 -2.37; Mo 6.55 9.26 -2.37; Mo -1.44 6.44 -2.37; Mo 3.99 7.77 -1.53; Mo 0.00 10.59 -1.53; Mo 7.99 4.94 -1.53; Mo 0.00 2.12 -1.53; Mo 2.00 9.18 -1.52; Mo 2.00 0.71 -1.53; Mo 5.99 6.35 -1.53; Mo 9.98 3.53 -1.53; Mo 4.45 10.52 -0.58; Mo 4.45 2.05 -0.58; Mo 8.44 7.70 -0.58; Mo 0.45 4.88 -0.58; Mo 7.53 2.18 -0.58; Mo 3.54 5.01 -0.58; Mo 7.53 10.66 -0.58; Mo -0.45 7.83 -0.58; Si 6.04 0.06 0.00; Si 2.04 2.89 0.00; Si 6.04 8.54 0.00; Si -1.95 5.71 0.00; Si 1.95 7.00 0.00; Si -2.04 9.82 0.00; Si 5.94 4.17 0.00; Si 9.94 1.35 0.00"}, "layers": [{"copies": 1, "per_nm²": 0.7, "each_further_copy_eV": {"rev-vdW-DF2": 2.81, "r²SCAN+rVV10": 3.18, "optB88-vdW": 2.86, "RPBE": 3.57, "range": "0.76 eV, 24% of their mean size (0.37 eV without RPBE)", "signs": "agree"}, "in_rev-vdW-DF2": {"copies_by_their_bonds": {"C to 1 Mo and 1 Si; C to 2 Mo and 1 Si": 1}, "bonds_to_the_slab_Å": {"C–Mo": "2.14 to 2.36", "C–Si": "1.88"}, "mean_bader_charge_e": -1.98, "work_function_eV": 4.71, "largest_move_of_a_slab_atom_Å": 0.2, "the_last_copy's_wavenumbers_cm-1": "255 389 449 509 584 746 1112 1159 2844", "structure_Å": "C 8.33 5.76 0.51; C 7.55 4.61 0.81; H 8.04 3.81 1.41"}}, {"copies": 4, "per_nm²": 3.0, "each_further_copy_eV": {"rev-vdW-DF2": 2.84, "r²SCAN+rVV10": 3.19, "optB88-vdW": 2.87, "RPBE": 3.48, "range": "0.64 eV, 21% of their mean size (0.35 eV without RPBE)", "signs": "agree"}, "mean_of_all_copies_eV": {"rev-vdW-DF2": 2.83, "r²SCAN+rVV10": 3.19, "optB88-vdW": 2.87, "RPBE": 3.51}, "in_rev-vdW-DF2": {"copies_by_their_bonds": {"C to 1 Mo and 1 Si; C to 2 Mo and 1 Si": 4}, "bonds_to_the_slab_Å": {"C–Mo": "2.14 to 2.28", "C–Si": "1.84 to 1.94"}, "to_the_nearest_other_copy_Å": "3.71", "mean_bader_charge_e": -1.87, "work_function_eV": 4.44, "largest_move_of_a_slab_atom_Å": 0.15, "the_last_copy's_wavenumbers_cm-1": "257 371 395 470 548 708 1054 1237 3008", "structure_Å": "C 5.85 11.02 0.90; C 6.54 9.87 1.30; H 7.11 9.72 2.23; C -2.14 8.20 0.90; C -1.44 7.04 1.30; H -0.88 6.90 2.23; C 1.85 5.38 0.90; C 2.55 4.22 1.30; H 3.11 4.07 2.23; C 5.85 2.55 0.90; C 6.54 1.39 1.30; H 7.11 1.25 2.23"}}, {"copies": 6, "per_nm²": 4.4, "each_further_copy_eV": {"rev-vdW-DF2": 2.87, "r²SCAN+rVV10": 3.17, "optB88-vdW": 2.93, "RPBE": 3.65, "range": "0.78 eV, 25% of their mean size (0.30 eV without RPBE)", "signs": "agree"}, "mean_of_all_copies_eV": {"rev-vdW-DF2": 2.84, "r²SCAN+rVV10": 3.18, "optB88-vdW": 2.89, "RPBE": 3.55}, "in_rev-vdW-DF2": {"copies_by_their_bonds": {"C to 1 Mo and 1 Si; C to 2 Mo and 1 Si": 4, "C to 1 Mo and 1 Si; C to 3 Mo and 1 Si": 2}, "bonds_to_the_slab_Å": {"C–Mo": "2.11 to 2.36", "C–Si": "1.80 to 1.95"}, "to_the_nearest_other_copy_Å": "3.04 to 3.20", "mean_bader_charge_e": -1.93, "work_function_eV": 4.29, "largest_move_of_a_slab_atom_Å": 0.26, "the_last_copy_is_bonded": "C to 1 Mo and 1 Si; C to 2 Mo and 1 Si", "the_last_copy's_wavenumbers_cm-1": "256 387 418 467 564 715 1065 1235 3002", "structure_Å": "C 1.10 1.10 0.23; C 1.07 -0.05 1.09; H 0.75 -0.01 2.14; C 1.83 5.51 0.93; C 2.33 4.27 1.31; H 2.79 4.06 2.29; C 5.82 11.16 0.93; C 6.32 9.92 1.31; H 6.78 9.71 2.29; C 5.09 6.74 0.23; C 5.06 5.60 1.09; H 4.74 5.64 2.14; C 5.82 2.49 0.91; C 6.53 1.34 1.30; H 7.11 1.21 2.23; C -2.16 8.14 0.91; C -1.45 6.99 1.30; H -0.88 6.85 2.23"}}, {"copies": 8, "per_nm²": 5.9, "each_further_copy_eV": {"rev-vdW-DF2": 2.9, "r²SCAN+rVV10": 3.24, "optB88-vdW": 2.94, "RPBE": 3.65, "range": "0.75 eV, 24% of their mean size (0.34 eV without RPBE)", "signs": "agree"}, "mean_of_all_copies_eV": {"rev-vdW-DF2": 2.86, "r²SCAN+rVV10": 3.2, "optB88-vdW": 2.9, "RPBE": 3.58}, "in_rev-vdW-DF2": {"copies_by_their_bonds": {"C to 1 Mo and 1 Si; C to 2 Mo and 1 Si": 4, "C to 1 Mo and 1 Si; C to 3 Mo and 1 Si": 4}, "bonds_to_the_slab_Å": {"C–Mo": "2.13 to 2.33", "C–Si": "1.84 to 1.94"}, "to_the_nearest_other_copy_Å": "2.98 to 2.99", "mean_bader_charge_e": -1.98, "work_function_eV": 4.35, "largest_move_of_a_slab_atom_Å": 0.34, "the_last_copy_is_bonded": "C to 1 Mo and 1 Si; C to 3 Mo and 1 Si", "the_last_copy's_wavenumbers_cm-1": "309 347 445 501 626 749 1092 1163 3001", "structure_Å": "C 8.29 9.33 0.93; C 7.38 8.35 1.37; H 7.51 7.68 2.23; C 8.29 0.86 0.93; C 7.38 -0.12 1.37; H 7.52 -0.79 2.23; C 4.30 3.68 0.93; C 3.39 2.70 1.37; H 3.52 2.03 2.23; C 0.31 6.50 0.92; C -0.60 5.52 1.37; H -0.47 4.86 2.24; C 0.63 1.35 0.20; C -0.37 0.93 1.14; H -0.17 0.64 2.17; C 8.62 4.18 0.20; C 7.62 3.75 1.14; H 7.82 3.46 2.18; C 4.63 7.00 0.20; C 3.62 6.58 1.14; H 3.83 6.28 2.18; C 0.63 9.82 0.20; C -0.37 9.40 1.14; H -0.17 9.11 2.18"}}, {"copies": 10, "per_nm²": 7.4, "mean_of_all_copies_eV": {"rev-vdW-DF2": 2.92, "r²SCAN+rVV10": 3.25, "optB88-vdW": 2.95, "RPBE": 3.7}, "in_rev-vdW-DF2": {"copies_by_their_bonds": {"C to 1 Mo and 1 Si; C to 2 Mo and 1 Si": 4, "C to 1 Mo and 1 Si; C to 3 Mo and 1 Si": 4, "C to 2 Mo and 1 Si (×2)": 2}, "bonds_to_the_slab_Å": {"C–Mo": "2.12 to 2.52", "C–Si": "1.78 to 1.99"}, "to_the_nearest_other_copy_Å": "2.76 to 3.08", "mean_bader_charge_e": -1.97, "work_function_eV": 4.14, "largest_move_of_a_slab_atom_Å": 0.98, "the_last_copy_is_bonded": "C to 1 Mo and 1 Si; C to 2 Mo and 1 Si", "the_last_copy's_wavenumbers_cm-1": "313 404 439 560 676 731 1137 1260 2878", "structure_Å": "C 8.69 5.77 0.41; C 7.84 4.71 0.73; H 8.25 3.89 1.35; C -1.10 3.22 0.22; C -0.80 4.11 1.28; H -0.32 3.79 2.22; C 1.26 1.07 0.27; C 0.96 0.02 1.14; H 0.63 0.14 2.19; C 1.93 5.63 0.95; C 2.27 4.33 1.23; H 2.52 3.95 2.23; C 2.90 8.87 0.22; C 3.19 9.76 1.28; H 3.67 9.44 2.22; C 5.92 11.28 0.95; C 6.26 9.98 1.23; H 6.51 9.60 2.23; C 5.26 6.72 0.27; C 4.95 5.66 1.14; H 4.63 5.78 2.19; C 5.89 2.56 0.89; C 6.83 1.75 1.57; H 7.50 2.07 2.37; C -2.10 8.21 0.89; C -1.16 7.39 1.57; H -0.49 7.72 2.37; C 0.70 11.41 0.41; C -0.15 10.35 0.73; H 0.26 9.54 1.35"}}, {"copies": 11, "per_nm²": 8.1, "mean_of_all_copies_eV": {"rev-vdW-DF2": 3.05, "r²SCAN+rVV10": 3.39, "optB88-vdW": 3.06, "RPBE": 3.82}, "in_rev-vdW-DF2": {"copies_by_their_bonds": {"C to 1 Mo and 1 Si; C to 2 Mo and 1 Si": 4, "C to 1 Mo and 1 Si; C to 3 Mo and 1 Si": 4, "C to 2 Mo and 1 Si; C to 3 Mo and 1 Si": 1, "C to 2 Mo and 1 Si (×2)": 1, "C to 1 Si": 1}, "bonds_to_the_slab_Å": {"C–Mo": "2.09 to 2.63", "C–Si": "1.78 to 2.00"}, "to_the_nearest_other_copy_Å": "2.75 to 3.05", "mean_bader_charge_e": -1.88, "work_function_eV": 4.04, "largest_move_of_a_slab_atom_Å": 0.99, "the_last_copy_is_bonded": "C to 1 Si", "the_last_copy's_wavenumbers_cm-1": "80 99 286 323 426 644 649 2034 3361", "structure_Å": "C 8.65 5.81 0.41; C 7.82 4.74 0.74; H 8.25 3.93 1.36; C -1.16 3.20 0.23; C -0.83 4.14 1.25; H -0.32 3.85 2.18; C 1.32 1.20 0.29; C 0.96 0.14 1.13; H 0.65 0.24 2.18; C 1.88 5.94 0.12; C 2.02 4.71 0.86; H 2.03 4.76 1.96; C 2.99 8.97 0.20; C 3.28 9.89 1.27; H 3.75 9.57 2.21; C 5.95 11.28 0.95; C 6.32 9.98 1.22; H 6.61 9.61 2.22; C 5.12 6.73 0.19; C 4.89 5.68 1.12; H 4.48 5.80 2.13; C 5.87 2.60 0.91; C 6.81 1.80 1.59; H 7.49 2.13 2.38; C -2.15 8.26 0.90; C -1.22 7.43 1.57; H -0.60 7.73 2.42; C 0.68 11.46 0.42; C -0.19 10.43 0.76; H 0.18 9.65 1.46; C 1.79 7.67 2.52; C 1.87 7.57 3.74; H 1.93 7.50 4.80"}}, {"copies": 12, "per_nm²": 8.9, "mean_of_all_copies_eV": {"rev-vdW-DF2": 3.17, "r²SCAN+rVV10": 3.51, "optB88-vdW": 3.18, "RPBE": 3.94}, "in_rev-vdW-DF2": {"copies_by_their_bonds": {"C to 1 Mo and 1 Si; C to 2 Mo and 1 Si": 4, "C to 1 Mo and 1 Si; C to 3 Mo and 1 Si": 4, "C to 2 Mo and 1 Si (×2)": 2, "C to 1 Mo and 1 Si": 2}, "bonds_to_the_slab_Å": {"C–Mo": "2.12 to 2.44", "C–Si": "1.79 to 2.02"}, "to_the_nearest_other_copy_Å": "2.57 to 2.97", "mean_bader_charge_e": -1.77, "work_function_eV": 3.87, "largest_move_of_a_slab_atom_Å": 1.0, "the_last_copy_is_bonded": "C to 1 Mo and 1 Si", "the_last_copy's_wavenumbers_cm-1": "128 153 286 353 387 533 617 1896 3351", "structure_Å": "C -0.41 6.20 0.90; C 0.68 5.65 1.59; H 0.61 4.89 2.38; C 8.67 9.27 0.84; C 7.33 9.19 1.18; H 6.96 9.37 2.20; C 0.61 1.47 0.24; C -0.09 0.81 1.27; H 0.39 0.41 2.17; C 7.40 5.73 0.17; C 8.36 6.22 1.13; H 8.11 6.52 2.15; C 3.58 11.85 0.90; C 4.68 11.29 1.59; H 4.61 10.54 2.38; C 4.61 7.12 0.24; C 3.90 6.46 1.27; H 4.39 6.06 2.17; C 4.67 3.62 0.83; C 3.34 3.54 1.18; H 2.96 3.72 2.20; C 9.55 2.54 0.37; C 10.24 3.70 0.72; H 11.17 3.57 1.31; C 7.31 3.07 1.50; C 7.41 3.35 2.70; H 7.48 3.60 3.74; C 3.41 0.08 0.17; C 4.36 0.57 1.13; H 4.12 0.87 2.15; C 1.56 8.19 0.37; C 2.25 9.35 0.73; H 3.19 9.22 1.31; C -0.68 8.72 1.50; C -0.58 8.99 2.70; H -0.51 9.25 3.74"}}, {"copies": 16, "per_nm²": 11.8, "mean_of_all_copies_eV": {"rev-vdW-DF2": 3.44, "r²SCAN+rVV10": 3.79, "optB88-vdW": 3.41, "RPBE": 4.17}, "in_rev-vdW-DF2": {"copies_by_their_bonds": {"C to 1 Si": 4, "C to 1 Mo and 1 Si; C to 2 Mo and 1 Si": 3, "C to 2 Mo and 1 Si; C to 3 Mo and 1 Si": 2, "C to 1 Mo and 1 Si; C to 3 Mo and 1 Si": 2, "C to 2 Mo and 1 Si (×2)": 1, "C to 3 Mo; C to 3 Mo and 1 Si": 1, "C to 2 Mo and 1 Si; C to 4 Mo and 1 Si": 1, "C to 3 Mo and 1 Si; C to 3 Mo and 2 Si": 1, "C to 1 Mo and 1 Si": 1}, "bonds_to_the_slab_Å": {"C–Mo": "2.04 to 2.69", "C–Si": "1.81 to 2.29"}, "to_the_nearest_other_copy_Å": "2.60 to 3.13", "mean_bader_charge_e": -1.61, "work_function_eV": 3.38, "largest_move_of_a_slab_atom_Å": 1.56, "the_last_copy_is_bonded": "C to 1 Si", "the_last_copy's_wavenumbers_cm-1": "75 81 293 308 429 646 660 2048 3364", "structure_Å": "C 2.62 9.85 0.40; C 1.67 8.84 0.75; H 0.87 9.14 1.45; C 1.80 2.11 3.07; C 1.44 1.56 4.10; H 1.13 1.05 4.99; C 4.13 3.16 1.20; C 4.94 4.22 1.55; H 4.83 4.86 2.43; C 5.17 8.19 2.96; C 4.69 8.27 4.08; H 4.26 8.34 5.06; C 5.89 9.53 0.25; C 5.91 10.81 0.95; H 5.87 10.79 2.05; C 1.85 1.93 0.04; C 1.05 0.80 0.28; H 0.90 0.47 1.32; C 5.02 6.90 0.23; C 3.73 6.84 0.75; H 3.62 7.07 1.83; C -1.52 6.37 0.05; C -1.49 7.49 0.99; H -1.48 7.20 2.05; C 8.44 4.19 0.17; C 7.58 5.44 0.26; H 7.77 6.14 1.09; C 1.95 4.65 1.07; C 1.20 5.77 1.45; H 0.50 5.83 2.29; C -0.78 3.45 0.26; C -0.98 2.25 0.98; H -0.45 2.04 1.92; C 8.44 9.36 1.03; C 7.82 8.24 1.65; H 8.31 7.73 2.49; C 10.05 4.86 2.72; C 9.95 4.93 3.93; H 9.88 4.98 5.00; C 7.16 1.65 1.48; C 6.84 1.19 2.59; H 6.57 0.80 3.55; C 3.38 -0.73 0.28; C 4.22 0.23 0.93; H 4.13 0.41 2.02; C -1.16 9.52 3.02; C -0.80 9.55 4.18; H -0.48 9.59 5.20"}}, {"copies": 17, "per_nm²": 12.6, "mean_of_all_copies_eV": {"rev-vdW-DF2": 3.61, "r²SCAN+rVV10": 3.99, "optB88-vdW": 3.59, "RPBE": 4.36}, "in_rev-vdW-DF2": {"copies_by_their_bonds": {"C to 1 Si": 4, "C to 2 Mo and 1 Si; C to 3 Mo and 1 Si": 3, "C to 1 Mo and 1 Si; C to 2 Mo and 1 Si": 2, "C to 1 Mo and 1 Si; C to 3 Mo and 1 Si": 2, "C to 1 Mo and 1 Si": 2, "C to 2 Mo and 1 Si (×2)": 1, "C to 3 Mo; C to 5 Mo and 1 Si": 1, "C to 1 Si; C to 2 Mo and 1 Si": 1, "C to 1 Mo and 1 Si; C to 2 Mo and 2 Si": 1}, "bonds_to_the_slab_Å": {"C–Mo": "2.05 to 2.56", "C–Si": "1.81 to 2.36"}, "to_the_nearest_other_copy_Å": "2.38 to 3.02", "mean_bader_charge_e": -1.5, "work_function_eV": 3.51, "largest_move_of_a_slab_atom_Å": 1.69, "the_last_copy_is_bonded": "C to 1 Mo and 1 Si; C to 2 Mo and 2 Si", "the_last_copy's_wavenumbers_cm-1": "373 452 461 485 597 797 1158 1277 2946", "structure_Å": "C 5.05 6.98 0.11; C 3.72 7.27 0.50; H 3.62 7.73 1.50; C 5.21 8.34 2.86; C 4.74 8.62 3.95; H 4.30 8.87 4.90; C 2.31 4.67 1.19; C 1.39 5.66 1.57; H 0.68 5.60 2.41; C 8.50 4.12 0.21; C 7.49 5.17 0.43; H 7.68 5.96 1.18; C 1.89 2.16 2.93; C 1.32 1.74 3.92; H 0.82 1.35 4.78; C 8.45 9.38 0.93; C 7.87 8.24 1.57; H 8.38 7.71 2.38; C 8.38 1.93 1.73; C 8.73 1.90 2.92; H 9.05 1.87 3.94; C 10.19 4.89 2.71; C 10.18 5.13 3.91; H 10.18 5.31 4.96; C 5.91 9.54 0.13; C 5.94 10.77 0.90; H 5.93 10.68 2.00; C 2.50 9.75 0.36; C 1.50 8.77 0.61; H 0.66 9.09 1.24; C 2.23 11.29 2.76; C 2.08 10.99 3.93; H 1.98 10.74 4.97; C 1.96 2.29 -0.15; C 1.12 1.14 0.17; H 1.09 0.78 1.20; C -1.67 6.41 0.11; C -1.52 7.60 0.86; H -1.59 7.65 1.95; C -0.74 3.48 0.18; C -0.87 2.25 0.86; H -0.34 2.06 1.81; C 0.32 11.33 0.42; C -0.60 10.77 1.29; H -0.46 10.74 2.39; C 4.72 5.10 1.64; C 5.06 5.29 2.81; H 5.39 5.40 3.82; C 5.72 2.56 1.08; C 4.55 2.34 1.81; H 4.51 1.51 2.53"}}, {"copies": 18, "per_nm²": 13.3, "mean_of_all_copies_eV": {"rev-vdW-DF2": 4.1, "r²SCAN+rVV10": 4.51, "optB88-vdW": 4.06, "RPBE": 4.83}, "in_rev-vdW-DF2": {"copies_by_their_bonds": {"C to 1 Mo and 1 Si": 6, "C to 1 Si": 4, "C to 1 Mo and 1 Si; C to 3 Mo and 1 Si": 2, "C to 2 Mo and 1 Si; C to 3 Mo": 2, "C to 1 Mo and 1 Si; C to 3 Mo": 2, "C to 1 Mo": 2}, "bonds_to_the_slab_Å": {"C–Mo": "1.97 to 2.64", "C–Si": "1.82 to 2.13"}, "to_the_nearest_other_copy_Å": "2.26 to 2.83", "mean_bader_charge_e": -0.97, "work_function_eV": 3.23, "largest_move_of_a_slab_atom_Å": 0.85, "the_last_copy_is_bonded": "C to 1 Mo", "the_last_copy's_wavenumbers_cm-1": "167 220 342 381 406 519 570 1899 3369", "structure_Å": "C 10.86 -0.14 1.53; C 10.63 0.14 2.72; H 10.37 0.36 3.73; C 1.50 11.31 2.34; C 0.90 11.12 3.38; H 0.38 10.95 4.30; C 2.88 5.51 1.53; C 2.64 5.78 2.72; H 2.38 6.00 3.73; C 5.00 6.82 0.12; C 5.05 5.72 0.95; H 5.21 5.81 2.03; C -0.28 11.51 0.15; C -0.50 10.21 0.63; H 0.02 9.89 1.53; C -0.46 7.60 1.62; C -0.28 7.58 2.84; H -0.21 7.49 3.90; C -3.29 8.41 1.48; C -3.06 8.88 2.60; H -2.91 9.28 3.58; C 11.01 3.24 0.07; C 9.99 2.76 0.85; H 9.66 3.22 1.78; C 4.70 2.76 1.48; C 4.92 3.23 2.60; H 5.08 3.63 3.58; C 1.01 1.18 0.12; C 1.06 0.07 0.95; H 1.22 0.16 2.03; C 7.71 5.86 0.15; C 7.49 4.56 0.63; H 8.00 4.24 1.53; C 2.00 2.55 2.30; C 1.99 2.04 3.41; H 1.99 1.67 4.41; C 9.49 5.66 2.34; C 8.89 5.47 3.38; H 8.37 5.31 4.30; C 0.12 4.69 1.67; C -0.02 4.52 2.88; H -0.13 4.37 3.93; C 5.99 8.20 2.30; C 5.98 7.69 3.41; H 5.99 7.32 4.41; C 3.02 8.89 0.07; C 2.01 8.40 0.85; H 1.68 8.87 1.78; C 7.52 1.95 1.62; C 7.71 1.93 2.84; H 7.77 1.84 3.90; C 4.11 10.34 1.67; C 3.98 10.17 2.88; H 3.86 10.01 3.93"}}], "denser_layers": "The search stopped once further copies bound over 3.5 eV more weakly than a lone one on PET-MAD. Beyond 16 in the cell further copies bind over 3.5 eV more weakly than a lone one in rev-vdW-DF2, so those rows are forced packings. A real layer may saturate well before that, or take up more by rebuilding the face further.", "lower_structures": ["In rev-vdW-DF2, with 17 in the cell, a start in which two copies came within bonding distance ended 0.78 eV a cell lower, so that layer is at best metastable.", "In rev-vdW-DF2, with 18 in the cell, a start in which two copies came within bonding distance ended 4.48 eV a cell lower, so that layer is at best metastable."], "whether_the_methods_agree_on_further_copies": {"margin_eV": 0.05, "on_each_member's_sign": {"agree": 4, "disagree": 0}, "on_each_pair's_order": {"agree": 1, "disagree": 0, "too_close_to_tell": 5}}, "doubts": ["Some of these results are doubtful; see the notes after them."], "notes_on_the_results": {"doubts": ["With 10, 11, 12, 16, 17, 18 in the cell, atoms of the slab move by up to 1.7 Å, which the listed structures don't show. So those energies include a lifting of atoms or a rebuilding of the face, which wasn't searched for itself. They can lie several eV a cell above the lowest, so no further copy's energy is listed between such a row and the next."]}, "run_times": ["a search for a fragment's layers with the learned potential PET-MAD (132 atoms): 3,572 s on 16 vCPUs (AMD EPYC).", "anneals by molecular dynamics, and relaxations with a learned potential, and not DFT, 10 runs (75 to 126 atoms): 88 to 141 s each on one shared H100.", "relaxations with a learned potential, and not DFT, 10 runs (75 to 126 atoms): 1 to 2 s each on one shared H100.", "rev-vdW-DF2 relaxation of a slab in our DFT code, 43 runs (72 to 126 atoms): 31 to 467 s each on 16 vCPUs (AMD EPYC, Intel Xeon).", "rev-vdW-DF2 single point on a slab in our DFT code, with a search for lower electronic states, 12 runs (72 to 126 atoms): 15 to 528 s each on 16 vCPUs (AMD EPYC, Intel Xeon).", "r²SCAN+rVV10 single point on a slab in our DFT code, with a search for lower electronic states, 11 runs (72 to 126 atoms): 108 to 283 s each on 16 vCPUs (AMD EPYC).", "optB88-vdW single point on a slab in our DFT code, with a search for lower electronic states, 11 runs (72 to 126 atoms): 43 to 110 s each on 16 vCPUs (AMD EPYC, Intel Xeon).", "RPBE single point on a slab in our DFT code, with a search for lower electronic states, 11 runs (72 to 126 atoms): 35 to 103 s each on 16 vCPUs (AMD EPYC).", "rev-vdW-DF2 force constants of an adsorbate by finite differences in our DFT code, 10 runs (75 to 126 atoms): 367 to 567 s each on 16 vCPUs (AMD EPYC)."]}